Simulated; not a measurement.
{"formula": "Sc3TiSb4", "space_group": "Cmmm", "property": "electric field gradients and quadrupole couplings", "method": {"name": "r²SCAN", "program": "dft", "known_error": "These runs use the DFT code's usual PAW data, as the ground state did."}, "notes": ["The gradients are for atoms at rest. Vzz is the tensor's principal value of largest size. A coupling is the size of eQVzz/h, for the isotope's tabulated quadrupole moment Q (Stone, IAEA, INDC(NDS)-0833, 2021). A site's number counts its element's sites in the structure's order.", "Spin–orbit coupling is left out, which can move the gradients at and beside Sb. In our tests it moved some heavy elements' by next to nothing, and Bi's in Bi₂Se₃ by over half.", "The gradients are those of the magnetic state, whose order, uneven filling of the orbitals or slight distortion can give a site a gradient or an asymmetry that the structure's symmetry forbids. Where it makes a site's atoms differ, the largest is given. An NQR line leaves out the hyperfine field of that order, which would split it.", "The remaining notes are on the crystal's structure and ground state.", "r²SCAN can give a metal moments that are too large, or that the real one lacks, and can choose the wrong order."], "caution": "Some of these results are doubtful; see the notes after them.", "structure": {"cell": {"a": 8.232, "b": 11.623, "c": 4.102}, "sites": [["Sc", "2a", 0, 0, 0], ["Sc", "4f", 0.25, 0.25, 0.5], ["Ti", "2b", 0.5, 0, 0], ["Sb", "4h", 0.2583, 0, 0.5], ["Sb", "4i", 0, 0.2537, 0]], "relaxed_in": "r²SCAN", "starting_structure": "a calculated one from the Alexandria database"}, "values": {"sites": {"Sc1": {"Vzz_1e21_V_per_m2": 0.29, "asymmetry": 0.81, "isotope": "45Sc", "quadrupole_coupling_size_MHz": 1.53, "highest_NQR_line_MHz": 0.304}, "Sc2": {"Vzz_1e21_V_per_m2": 0.4, "asymmetry": 0.26, "isotope": "45Sc", "quadrupole_coupling_size_MHz": 2.1, "highest_NQR_line_MHz": 0.447}, "Ti": {"Vzz_1e21_V_per_m2": 2.6, "asymmetry": 0.75, "isotope": "49Ti", "quadrupole_coupling_size_MHz": 15.5, "highest_NQR_line_MHz": 3.13}, "Sb1": {"Vzz_1e21_V_per_m2": -3.72, "asymmetry": 0.25, "Vzz_axis": "along b (towards a neighbouring Sc)", "isotope": "121Sb", "quadrupole_coupling_size_MHz": 48.9, "highest_NQR_line_MHz": 14.5}, "Sb2": {"Vzz_1e21_V_per_m2": 3.81, "asymmetry": 0.28, "Vzz_axis": "along b (along its bonds to Sc and Ti)", "isotope": "121Sb", "quadrupole_coupling_size_MHz": 50.0, "highest_NQR_line_MHz": 14.8}}}, "ground_state": {"method": "r²SCAN", "program": "dft", "energy_above_hull_meV_per_atom": 52, "magnetic_order": "antiferromagnetic"}, "notes_on_the_results": {"notes": ["By Löwdin's projections in the DFT code, Sb1's p orbital along the axis of Vzz holds 1.36 electrons, and the two across it 1.33 each on average; Sb2's p orbital along the axis of Vzz holds 1.34 electrons, and the two across it 1.36 each on average. These counts move charge from anions to cations, so they compare only between sites with like neighbours, and to about 0.03 electron. In our tests an imbalance of under 0.2 electron followed the gradient poorly.", "At Sc1, Sc2 and Ti, a coarser mesh of k-points may change the gradient by up to a quarter, or by 0.04 × 10²¹ V/m² where it is small.", "Where the asymmetry is near 1, Vzz's sign and axis say little."]}, "run_times": {"this_property": ["r²SCAN single point with electric field gradients (16 atoms, 504 k-points, spin-polarised): 4.5 min on 16 vCPUs (Intel Xeon).", "r²SCAN single point with electric field gradients on a coarser k-mesh as a check (16 atoms, 216 k-points, spin-polarised): 2.7 min on 16 vCPUs (Intel Xeon).", "r²SCAN single point (16 atoms, 216 k-points, spin-polarised): 93 s on 16 vCPUs (AMD EPYC).", "Together these used 2.4 vCPU-hours."]}}